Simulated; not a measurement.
{"formula": "PmPuO4", "space_group": "R-3m", "property": "effective masses", "method": {"name": "r²SCAN without spin–orbit coupling or phonons, as the bare bands' conductivity masses, averaged over each edge's carriers at 300 K", "program": "Our DFT code and BoltzTraP2 26.3.1", "known_error": "We have no test on magnets or on bands as narrow as its electrons', whose masses depend strongly on the functional, and whose real carriers often hop as small polarons."}, "notes": ["A carrier's mass is the harmonic mean over directions.", "The distance to the next band is the least at one k-point, among the states within 0.1 eV of the edge.", "A density-of-states mass is that of one band with both spins which would hold as many carriers.", "Real 4f levels, which are left out, can lie within the gap, and then take the place of a band edge.", "The moments are held in their order, which a real crystal may have lost at 300 K. Another order, even of nearly the same energy, can halve or double a heavy mass.", "In reality an actinide's 5f bands are much changed by spin–orbit coupling and by correlation, which are left out, so the figures for any edge that is made of them are only a rough guide.", "Coordinates of k are in the reciprocal axes of the conventional cell.", "The remaining notes are on the crystal's structure and ground state.", "Pm is calculated as trivalent, with its 4f electrons held in the core, so their moment and levels are left out. Its PAW file is pslibrary's, regenerated with an added f projector that was set by agreement with VASP.", "A partly filled 5f shell has several states in r²SCAN, and a calculation can end in one that is up to 0.1 eV per atom above the lowest, with another gap and another ranking of the magnetic orders.", "r²SCAN puts the filled 5f levels of plutonium too high and the empty ones too low, so the real gap may be much wider than r²SCAN's, as it was by 1.5 to 2 eV in our tests of three dioxides.", "With spin–orbit coupling a gap in r²SCAN is usually too narrow, so it needn't be nearer the real one than the gap without.", "The ground state's values with spin–orbit coupling are our DFT code's without it, plus the changes that VASP finds in r²SCAN, since our DFT code can't add it with our PAW files that hold 4f electrons in the core.", "r²SCAN can choose the wrong magnetic order, or give one to a crystal that really has none."], "caution": "Some of these results are doubtful; see the notes after them.", "values": {"electron_mass_mₑ": 5.5, "electron_masses_by_direction_mₑ": {"in the ab plane": 4.4, "along c": 10}, "electron_density_of_states_mass_mₑ": 15, "effective_density_of_conduction_states_at_300_K_per_cm3": 1.5e+21, "conduction_bottom_at": "near k = (0, 0.46, 0.51)", "distance_to_the_next_conduction_band_of_its_spin_eV": 0.01, "distance_to_the_conduction_bottom_of_the_other_spin_eV": 0.99, "hole_mass_mₑ": 2.8, "hole_masses_by_direction_mₑ": {"in the ab plane": 3.3, "along c": 2.1}, "hole_density_of_states_mass_mₑ": 4.4, "effective_density_of_valence_states_at_300_K_per_cm3": 2.3e+20, "valence_top_at": "Γ", "distance_to_the_next_valence_band_of_its_spin_eV": 0.0, "distance_to_the_valence_top_of_the_other_spin_eV": 0.78}, "structure": {"cell": {"a": 3.876, "c": 18.28}, "sites": [["Pm", "3a", 0, 0, 0], ["Pu", "3b", 0, 0, 0.5], ["O", "6c", 0, 0, 0.1337], ["O", "6c", 0, 0, 0.384]], "relaxed_in": "r²SCAN", "starting_structure": "a calculated one from the Alexandria database"}, "ground_state": {"method": "r²SCAN", "program": "our DFT code", "energy_above_hull_meV_per_atom": 0, "magnetic_order_without_4f_moments": "ferromagnetic"}, "notes_on_the_results": {"notes": ["Two bands of one spin meet at the valence top, to within 5 meV.", "The gap of these bands, 1.15 eV, is well under HSE06's, 2.57, so their edges may be other states than the real ones, or have other shapes.", "The remaining notes are on the crystal's structure and ground state.", "The ground state's moments on plutonium are the spins alone, without the orbital moments that spin–orbit coupling brings. The real moments on plutonium, and their order, may be quite different, or they may vanish.", "The ground state's band edges weren't searched for again with spin–orbit coupling, so its gap with that may be too wide."]}, "run_times": {"this_property": ["Our DFT code, r²SCAN single point with band energies, 2 runs (6 atoms, 512 k-points, spin-polarised): 29 s (bands at 1 k-point) and 54 s (bands at 98 k-points) on 4 vCPUs (Intel Xeon).", "Our DFT code, r²SCAN single point with band energies, 4 runs (6 atoms, 512 k-points, spin-polarised): from 16 s (bands at 215 k-points) to 24 s (bands at 320 k-points) on 16 vCPUs (Intel Xeon), summing to 82 s.", "BoltzTraP2, band interpolation and Boltzmann transport (6 atoms, 6 bands, 557 irreducible k-points): 12 s on 4 vCPUs (Intel Xeon).", "Together these used 28 vCPU-minutes."]}}